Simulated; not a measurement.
{"formula": "SrMgB2O5", "space_group": "P2_1/c", "property": "point defect", "of": {"defect": "Li on Sr's site"}, "method": {"name": "HSE06 supercell at one k-point, with the atoms held where r²SCAN left them after a search in PBEsol, and corrected for its size", "program": "VASP 6.6.1, with our DFT code for the band gap and the permittivities, and pydefect 0.10.1 for the correction", "known_error": "Only two deep acceptors' levels were checked, which were 0.06 and 0.13 eV deeper than measured; it binds localised holes less deeply than our study in r²SCAN, by up to 2 eV in the widest gaps."}, "notes": ["Charges from +1 to −1 were calculated, in a supercell of 144 atoms whose images lie 12.4 Å apart. There, at one mean-value k-point, away from Γ, VASP relaxed ten defect structures with PBEsol, and then, with r²SCAN, the best at each charge that the defect held. A relaxation stops, often at its first step in the second functional, once it is predicted to gain under 4 meV more in the first or 8 meV in the second, and that gain is counted. One that runs out of steps may have up to 50 meV left. The size correction (after Kumagai and Oba) uses a static permittivity of 6.9 to 9.0 by axis.", "Only the nearest neighbours are listed, so longer bonds may be left out.", "The remaining notes are on the crystal's structure and ground state.", "The gap in r²SCAN is typically 20 to 30% too narrow, by our tests."], "caution": "Some of these results are doubtful; see the notes after them.", "values": {"host_band_gap_eV": 6.62, "stable_charges": [0, -1], "further_charges_may_be_stable": true, "transition_levels": [{"charges": "0/-1", "above_valence_band_eV": 0.9, "below_conduction_band_eV": 5.72}]}, "structure": {"cell": {"a": 6.466, "b": 5.333, "c": 12.036, "beta": 102.59}, "sites": [["Sr", "4e", 0.1852, 0.1097, 0.1905], ["Mg", "4e", 0.347, 0.5857, 0.3945], ["B", "4e", 0.183, 0.0904, 0.4325], ["B", "4e", 0.3558, 0.6334, 0.1172], ["O", "4e", 0.1281, 0.1817, 0.8845], ["O", "4e", 0.1514, 0.6226, 0.8699], ["O", "4e", 0.2849, 0.082, 0.5493], ["O", "4e", 0.3774, 0.6036, 0.2303], ["O", "4e", 0.3978, 0.6493, 0.5666]], "relaxed_in": "r²SCAN", "starting_structure": "a calculated one from the Materials Project"}, "ground_state": {"method": "r²SCAN", "program": "our DFT code", "energy_above_hull_meV_per_atom": 0, "magnetic_order": "none"}, "notes_on_the_results": {"notes": ["VASP then ran HSE06 on two of the defect's structures and on the perfect cell, with the atoms held. Those are the states that were stable in r²SCAN or might become so, and the hybrid hasn't tested any other charge. The valence-band top is the perfect cell's highest level, moved by r²SCAN's step from its k-point to the true top, and the gap of 6.6 eV is HSE06's by our DFT code.", "As the Fermi level rises through the gap, the defect's charge goes from 0 to −1. (0/−1) lies 0.90 eV above the valence-band top and 5.72 eV below the conduction-band bottom. No positive state was found to be stable in the gap (but no starting structure put a second hole into the first one's distortion).", "Counting from the valence-band top, the study from r²SCAN's energies, in the same gap, has (0/−1) at 1.95 eV. That study's energy at a charge of 0 isn't plain r²SCAN's, whose self-interaction tends to spread a carrier. The trapped hole's energy is taken from its orbital, as calculated in the same structure without that carrier.", "At a charge of −1, it has 4 O at 2.07 to 2.35 Å and 1 B at 2.54 Å, where Sr had 9 O at 2.54 to 2.97 Å and 2 B at 2.92 to 2.98 Å (of which 1 B is now 3.42 Å away and 5 O are now 3.12 to 3.81 Å away), and lies 0.9 Å off the site. At a charge of 0, with one unpaired electron and 90% of the atoms' spin on two O, it has 5 O at 2.10 to 2.52 Å and 1 B at 2.81 Å, where Sr had 9 O at 2.54 to 2.97 Å and 2 B at 2.92 to 2.98 Å (of which 1 B is now 4.09 Å away and 5 O are now 3.43 to 3.76 Å away), and lies 1.1 Å off the site.", "With self-interaction taken out, the study in r²SCAN traps a hole 1.95 eV from the valence-band top, at a charge of 0. Methods can differ by half an eV or more on such a carrier, even on one structure.", "HSE06 often makes so wide a gap too narrow, by a few tenths of an eV or, in the widest, by over 2 eV, so levels may lie further from one edge or both than is given, and one just inside the true gap may be missed."]}, "run_times": {"this_property": ["Our DFT code, r²SCAN single point (36 atoms, 24 k-points): 11 s on 4 vCPUs (AMD EPYC).", "Our DFT code, HSE06 single point with band energies (36 atoms, 12 k-points, bands at 2 k-points): 89 s on 16 vCPUs (AMD EPYC).", "Our DFT code, r²SCAN single point with band energies (36 atoms, 60 k-points, bands at 4 k-points): 10 s on 16 vCPUs (AMD EPYC).", "Our DFT code, r²SCAN DFPT Γ-point phonons, permittivity and Born charges with their ground state (36 atoms, 24 k-points, further k-points of its own for the field's response): 1.8 min on 16 vCPUs (AMD EPYC).", "pydefect, finite-size charge corrections, 22 runs: 2 to 4 s each on 4 vCPUs, summing to 61 s.", "Its runs, timed or not, include those on the perfect crystal, and the semilocal search for the defect's structures."]}}